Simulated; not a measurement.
{"material": "Al0.75Sc0.25N with Zn on 8.33% of the cation sites and Zr on 8.33% of the cation sites, stress-free", "series": ["Wurtzites with 4 Zn on cation sites and 4 Zr on cation sites, in a cell of 48 formula units, stress-free: the host changes", "Al0.75Sc0.25N with 4 X on cation sites and 4 Zr on cation sites, in a cell of 48 formula units, stress-free: the element X changes", "Al0.75Sc0.25N with 4 Zn on cation sites and 4 X on cation sites, in a cell of 48 formula units, stress-free: the element X changes", "Al0.75Sc0.25N with n Zn on cation sites and n Zr on cation sites, in a cell of 48 formula units, stress-free: the number n changes"], "method": "Plane-wave PAW DFT in our DFT code, with static nuclei, in a neutral periodic cell of 48 formula units, Al28Sc12Zr4Zn4N48. Structures were searched with the learned potential PET-MAD, which also proposed the steps, and relaxed on r²SCAN+rVV10's forces at the k-point (¼, ¼, ¼). Values in r²SCAN, PBEsol and LDA are each relaxed again in that functional, on its own lattice, and HSE06's are single points on the r²SCAN+rVV10 structures. Energies, gaps and charges are taken on four k-points that include Γ, after a search for lower electronic states, which also tries spin in the main method, and in the others if the gap is narrow. A gap is between the last filled and the first empty level there, a defect's included. The smooth cutoff is centred at 570 eV, or 510 eV in HSE06. The cell's size and c/a are free, and it keeps its hexagonal shape. The cations are in one fixed quasi-random arrangement. Coordinations are Hoppe's effective ones, with their weighted bond lengths. The dopants' and vacancies' sites aren't searched again in the reversed state, so it can differ in energy. Uniform reversal is a climbing elastic band on which the columns of atoms along c are held in step. The atoms are otherwise free. A barrier is its top over the starting state. That top wasn't tested for a second unstable direction, so a lower way may lie beside it. The polarisation is half the charge that a reversal moves along c, by Berry phases. Those phases, and the images' and the reversed state's energies, are at (¼, ¼, ¼). The steepest slope is the field along c at which the band's own path would run downhill throughout. Nothing is relaxed in a field, so it only estimates the intrinsic coercive field. Real films switch by nuclei and moving walls, at lower fields. The free path holds no atoms, and its barrier depends on the cell's size. It was searched with PET-MAD, on which its way between the saddles rests. The other methods have only the saddle that is highest in the main one.", "known_errors": ["The checks against measurements give mean differences, for r²SCAN+rVV10 unless another method is named. Our marks were set beforehand. A value's is in brackets, and changes between compositions or stresses have to be within 50% of their size, with 80% going the right way.", "The polarisation, against the remanent one of AlScN, AlBN, AlYN, AlGdN, GaScN and ZnMgO films: 7% off on 15 values (mark 10%); the changes are 37% off; 6 of 6 go the right way. This met our marks.", "The steepest slope of a uniform reversal's energy against its polarisation, in stress-free cells, against alloy films' coercive fields: 4.0 times as large on 9 values (mark 50%). This missed our marks. In clamped AlScN it's 6 times. Films switch by nuclei and moving walls.", "That slope's relative changes, against those of coercive fields: the changes are 39% off; 12 of 14 go the right way. This met our marks.", "Barriers have no measured values. Other dopants weren't checked, nor the effects of vacancies.", "VASP's r²SCAN+rVV10 differs by 1% on 6 barriers (of 228 meV per formula unit on average).", "In undoped crystals, on 24 barriers (of 409 meV per formula unit on average), the differences from the RPA are 3% for r²SCAN+rVV10, 4% for r²SCAN, 8% for PBEsol, 4% for LDA and 2% for HSE06.", "The free path is searched twice, the second time harder, and the lower sound one is kept. ", "Our DFT code warns that the Berry phases' mesh is coarse, but 2×2×4 k-points changed 7 polarisations by 0.2% at most.", "Another quasi-random arrangement of the dopants changed 12 uniform barriers by 4% on average, and 19 meV per formula unit at most."], "starting_state": {"r²SCAN+rVV10": {"a_A": 3.287, "c_A": 5.018, "c_over_a": 1.527, "mean_u": 0.3956, "least_and_most_buckling_of_a_column_A": [0.34, 0.65], "volume_per_cation_site_A3": 23.48, "by_element": {"Al": {"coordination": 3.9, "bond_A": 1.903, "bader_charge_e": 2.49}, "Zr": {"coordination": 4.0, "bond_A": 2.059, "bader_charge_e": 2.29}, "Sc": {"coordination": 4.0, "bond_A": 2.084, "bader_charge_e": 1.89}, "Zn": {"coordination": 3.9, "bond_A": 2.051, "bader_charge_e": 1.09}, "N": {"coordination": 3.8, "bond_A": 1.955, "bader_charge_e": -2.21}}}, "gap_eV": {"r²SCAN+rVV10": 2.34, "HSE06": 3.16}}, "uniform_reversal": {"by the layered hexagonal structure": {"motion": "Each buckled layer flattens, and buckles the other way.", "barrier_meV_per_formula_unit": {"r²SCAN+rVV10": 80.8, "r²SCAN": 90.5, "PBEsol": 50.6, "LDA": 44.8, "HSE06": 77.3}, "polarisation_uC_per_cm2": {"r²SCAN+rVV10": 107.9, "r²SCAN": 108.7, "PBEsol": 105.5, "LDA": 105.6}, "steepest_slope_as_a_field_there_and_back_MV_per_cm": {"r²SCAN+rVV10": [11.5, 11.0], "r²SCAN": [12.8, 12.2], "PBEsol": [8.0, 7.7], "LDA": [7.4, 7.1]}, "reversed_state's_energy_meV_per_formula_unit": {"r²SCAN+rVV10": 5.2, "r²SCAN": 5.2, "PBEsol": 4.7, "LDA": 4.7}, "r²SCAN+rVV10": {"anions'_mean_travel_against_the_cations_A": 1.048, "effective_charge_of_an_anion_over_that_travel_e": -3.02, "images": {"charge_switched_uC_per_cm2": [0.0, 7.5, 18.2, 33.7, 55.4, 85.2, 128.6, 148.6, 168.5, 185.8, 198.6, 208.3, 215.7], "energy_meV_per_formula_unit": [0.0, 5.7, 22.7, 47.3, 69.0, 78.4, 80.2, 77.3, 65.5, 45.4, 25.2, 10.7, 5.2], "largest_force_left_eV_per_A": 0.04}}, "top": {"r²SCAN+rVV10": {"a_A": 3.436, "c_A": 4.389, "c_over_a": 1.277, "mean_u": 0.5186, "least_and_most_buckling_of_a_column_A": [-0.1, -0.05], "volume_per_cation_site_A3": 22.44, "by_element": {"Al": {"coordination": 4.2, "bond_A": 1.959, "bader_charge_e": 2.51}, "Zr": {"coordination": 4.7, "bond_A": 2.096, "bader_charge_e": 2.32}, "Sc": {"coordination": 4.8, "bond_A": 2.114, "bader_charge_e": 1.89}, "Zn": {"coordination": 4.4, "bond_A": 2.101, "bader_charge_e": 1.11}, "N": {"coordination": 4.3, "bond_A": 2.012, "bader_charge_e": -2.22}}}, "gap_eV": {"r²SCAN+rVV10": 1.62, "HSE06": 2.48}}}}, "lowest_free_path_found": {"search": "PET-MAD relaxed 10 paths, towards 1 reversed state. The one that was kept, by its r²SCAN+rVV10 top, began as the route by the layered hexagonal structure, taken by single columns. It has 17 high summits in PET-MAD, of which r²SCAN+rVV10 refined 1.", "barrier_meV_per_formula_unit": {"r²SCAN+rVV10": 68.9, "r²SCAN": 69.3, "HSE06": 67.1}, "r²SCAN+rVV10": {"barrier_eV_per_cell": 3.31, "barrier_over_the_lowest_uniform_one": 0.85, "columns_at_the_top": {"under a fifth of the way": 7, "on their way": 4, "over four fifths of the way": 13}}, "top": {"r²SCAN+rVV10": {"a_A": 3.335, "c_A": 4.865, "c_over_a": 1.459, "mean_u": 0.525, "least_and_most_buckling_of_a_column_A": [-0.56, 0.56], "volume_per_cation_site_A3": 23.43, "by_element": {"Al": {"coordination": 3.9, "bond_A": 1.902, "bader_charge_e": 2.49}, "Zr": {"coordination": 4.1, "bond_A": 2.08, "bader_charge_e": 2.31}, "Sc": {"coordination": 4.0, "bond_A": 2.09, "bader_charge_e": 1.89}, "Zn": {"coordination": 3.8, "bond_A": 2.04, "bader_charge_e": 1.09}, "N": {"coordination": 3.7, "bond_A": 1.956, "bader_charge_e": -2.21}}}, "gap_eV": {"r²SCAN+rVV10": 2.0, "HSE06": 2.79}}}, "changes": {"from": "AlN with Sc on 25% of the cation sites, stress-free", "the barrier to uniform reversal by the layered hexagonal structure, in meV per formula unit": {"r²SCAN+rVV10": -36.6, "r²SCAN": -36.3, "PBEsol": -34.8, "LDA": -35.0, "HSE06": -38.0, "methods_agree_on_the_sign": "yes"}, "the barrier on the lowest free path found, in meV per formula unit": {"r²SCAN+rVV10": -6.3, "r²SCAN": -3.9, "HSE06": -5.2, "methods_agree_on_the_sign": "yes among these, but there is no value in PBEsol and LDA"}, "the polarisation that reverses by the layered hexagonal structure, in μC/cm²": {"r²SCAN+rVV10": -9.0, "r²SCAN": -8.6, "PBEsol": -10.1, "LDA": -11.0, "methods_agree_on_the_sign": "yes"}}, "r²SCAN+rVV10_structure_at_the_top_by_the_layered_hexagonal_structure": {"cell_A": [[10.309, 0.0, 0.0], [0.0, 11.904, 0.0], [0.0, 0.0, 8.778]], "fractional_positions": {"Al": "0.9957 0.9986 0.9695; 0.1588 0.2465 0.9719; 0.9958 0.1586 0.2082; 0.1677 0.4155 0.2083; 0.9960 0.9975 0.4669; 0.9922 0.1567 0.7280; 0.9961 0.5053 0.9927; 0.1592 0.9234 0.2222; 0.9994 0.5077 0.4456; 0.1584 0.7543 0.4646; 0.9972 0.6769 0.7170; 0.1580 0.9189 0.7155; 0.3331 0.1676 0.2121; 0.4984 0.4112 0.2156; 0.5075 0.2494 0.4630; 0.3390 0.5025 0.9743; 0.5022 0.7523 0.9786; 0.5047 0.9207 0.2249; 0.5001 0.7525 0.4580; 0.5052 0.9205 0.7115; 0.8373 0.2423 0.9762; 0.6703 0.1589 0.2319; 0.8325 0.2424 0.4607; 0.6715 0.1568 0.7048; 0.8378 0.7563 0.9811; 0.8355 0.9201 0.2330; 0.6643 0.4962 0.4604; 0.8366 0.9201 0.7024", "Zr": "0.1577 0.2475 0.4643; 0.1584 0.4234 0.7354; 0.8373 0.4105 0.7223; 0.6752 0.6771 0.7181", "Sc": "0.1534 0.7528 0.9769; 0.3298 0.9944 0.9738; 0.5099 0.2473 0.9808; 0.3330 0.9950 0.4682; 0.3358 0.1650 0.7276; 0.5062 0.4119 0.7263; 0.3312 0.6714 0.2201; 0.3368 0.5003 0.4653; 0.3316 0.6803 0.7198; 0.6750 0.9952 0.9737; 0.8318 0.4084 0.2175; 0.6703 0.6682 0.2191", "Zn": "0.9990 0.6752 0.2210; 0.6703 0.9963 0.4650; 0.6676 0.5035 0.9767; 0.8422 0.7505 0.4531", "N": "0.0000 0.0035 0.2300; 0.1603 0.2486 0.2200; 0.9887 0.1581 0.4808; 0.1529 0.4205 0.4772; 0.9987 0.0005 0.7280; 0.1478 0.2464 0.7348; 0.9988 0.1634 0.9776; 0.1654 0.4167 0.9821; 0.0112 0.4979 0.2223; 0.1650 0.7652 0.2331; 0.0091 0.6607 0.4905; 0.1529 0.9158 0.4777; 0.9953 0.5157 0.7372; 0.1547 0.7611 0.7254; 0.9862 0.6605 0.9674; 0.1521 0.9246 0.9817; 0.3307 0.0053 0.2278; 0.4991 0.2454 0.2322; 0.3399 0.1765 0.4758; 0.5082 0.4089 0.4767; 0.3317 0.9906 0.7260; 0.5162 0.2385 0.7275; 0.3214 0.1738 0.9812; 0.4947 0.4205 0.9835; 0.3317 0.4866 0.2245; 0.5000 0.7620 0.2274; 0.3323 0.6779 0.4765; 0.5017 0.9082 0.4751; 0.3331 0.5024 0.7346; 0.5045 0.7647 0.7317; 0.3409 0.6636 0.9786; 0.4994 0.9081 0.9840; 0.6672 0.9991 0.2258; 0.8373 0.2341 0.2316; 0.6685 0.1748 0.4701; 0.8413 0.4133 0.4742; 0.6693 0.9982 0.7275; 0.8328 0.2333 0.7271; 0.6827 0.1688 0.9889; 0.8486 0.4046 0.9779; 0.6560 0.4891 0.2397; 0.8347 0.7624 0.2146; 0.6533 0.6593 0.4758; 0.8430 0.9188 0.4742; 0.6736 0.5007 0.7153; 0.8442 0.7639 0.7402; 0.6671 0.6763 0.9762; 0.8474 0.9146 0.9831"}}, "notes_on_the_results": {"doubts": ["In PBEsol and LDA no saddle was found near the free path's top, so it has no value there."]}, "run_times": ["one route's r²SCAN+rVV10 relaxations and elastic bands in our DFT code, with starts and steps from PET-MAD (96 atoms): 593 s on 8 vCPUs (AMD EPYC 9755).", "a search for paths with PET-MAD, and its r²SCAN+rVV10 saddles in our DFT code, 2 runs (96 atoms): 2,935 to 4,469 s each on 16 vCPUs (Intel Xeon 6975P-C).", "r²SCAN+rVV10 single points in our DFT code, with a search for lower electronic states and Bader charges (96 atoms): 1,064 s on 8 vCPUs (AMD EPYC 9755).", "the phases, bands and saddle relaxed again in r²SCAN, in our DFT code, with steps from PET-MAD (96 atoms): 478 s on 8 vCPUs (AMD EPYC 9755).", "r²SCAN single points in our DFT code, with a search for lower electronic states (96 atoms): 350 s on 8 vCPUs (AMD EPYC 9755).", "the phases, bands and saddle relaxed again in PBEsol, in our DFT code, with steps from PET-MAD (96 atoms): 733 s on 8 vCPUs (AMD EPYC 9755).", "PBEsol single points in our DFT code, with a search for lower electronic states (96 atoms): 130 s on 8 vCPUs (AMD EPYC 9755).", "the phases, bands and saddle relaxed again in LDA, in our DFT code, with steps from PET-MAD (96 atoms): 504 s on 8 vCPUs (AMD EPYC 9755).", "LDA single points in our DFT code, with a search for lower electronic states (96 atoms): 127 s on 8 vCPUs (AMD EPYC 9755).", "HSE06 single points in our DFT code, with a search for lower electronic states (96 atoms): 65 s on one H100.", "r²SCAN+rVV10 single points in our DFT code, with a search for lower electronic states and Berry phases (96 atoms): 480 s on 8 vCPUs (AMD EPYC 9755).", "r²SCAN single points in our DFT code, with a search for lower electronic states and Berry phases (96 atoms): 459 s on 8 vCPUs (AMD EPYC 9755).", "PBEsol single points in our DFT code, with a search for lower electronic states and Berry phases (96 atoms): 111 s on 8 vCPUs (AMD EPYC 9755).", "LDA single points in our DFT code, with a search for lower electronic states and Berry phases (96 atoms): 137 s on 8 vCPUs (AMD EPYC 9755)."]}